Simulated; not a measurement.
{"material": "amorphous In₆₅Sn₁₅Zn₁₄Si₆ oxide", "family": "amorphous oxide semiconductors", "design": {"base": "In", "second": "Sn", "second_percent": 15, "third": "Zn", "third_percent": 14, "fourth": "Si", "fourth_percent": 6}, "nominal_atomic_percent": {"In": 25.64, "O": 60.55, "Si": 2.37, "Sn": 5.92, "Zn": 5.52}, "method": "One cell of this glass, which learned potentials quenched from the melt and DFT then relaxed. One cell's values scatter about the glass's. Springs kept the hot anions from pairing. So fast a quench leaves more disorder than a real glass has, and the composition may really crystallise or unmix. VASP then calculated the cells in r²SCAN+rVV10 at one k-point, without spin. A cell counts as relaxed if no force is over 0.15 eV/Å. A learned potential proposes how the ions follow a strain or a field, and directions in which it slides are pinned. That can leave one cell's modulus a fifth too high. The moduli are Voigt's averages, an upper bound. Neighbours are counted within 1.32 times the cation's usual distance to its three nearest anions, and their means are over the cations. The mean bond length averages each kind of bond's median. The formation energy is from the elements' crystals and molecules, whose runs had their own cutoff and k-meshes, with no correction. The electrons' responses are plain r²SCAN's. ε∞ is from our DFT code, by perturbation theory on a 3×3×3 mesh, with the cells as VASP had relaxed them. The ions' part of κ is VASP's, with Born charges from a finite field at one k-point. The spectrum is VASP's, of independent electrons on a 3×3×3 mesh, with the empty bands raised by HSE06's shift. Tauc's line is fitted where α is 30,000 to 200,000 per cm, and no gap is given where it ends well below the cells' lowest transitions. The index is at 633 nm, from our DFT code's ε∞, with that spectrum's dispersion.", "check_against_measurements": {"summary": "Against measurements on dense films and bulk glasses of oxides and oxynitrides, this method's mean error, and its root-mean-square error in a change, were: density 1% low and 5% (45 cases); Young's modulus 18% low and 21% (29 cases); index 1% high and 3% (34 cases); dielectric constant κ 3% low and 37% (76 cases); Tauc gap 13% low and 23% (31 cases, and 1 with no value). Over amorphous materials of all sorts, they were 1% high and 2% for 50 bond lengths, and 1% high and 13% for 53 coordination numbers. No formation energy or thermal conductivity was compared. Those cases had ε∞ from VASP's finite field at one k-point, so the index and κ with our DFT code's ε∞ haven't been compared with measurements.", "properties": {"density": {"bar": "met", "least_change_taken_as_resolved": "12%"}, "Young's modulus": {"bar": "missed, with an error in a change of 21% (23% among films), against a bar of 11% and 64% for predicting no change", "least_change_taken_as_resolved": "26%"}, "refractive index": {"bar": "missed, with an error in a change of 4.1% among films, against a bar of 3.5% and 19% for predicting no change", "least_change_taken_as_resolved": "7%"}, "dielectric constant κ": {"bar": "missed, with an error in a change of 37% (45% among films), against a bar of 15% and 90% for predicting no change", "least_change_taken_as_resolved": "57%"}, "mean bond length": {"bar": "missed, with an error in a change of 2.7% among films, against a bar of 2% and 22% for predicting no change", "least_change_taken_as_resolved": "4%"}, "mean coordination number": {"bar": "missed, with an error in a change of 13% (15% among films), against a bar of 10% and 69% for predicting no change", "least_change_taken_as_resolved": "17%"}}}, "atoms_in_the_cell": {"In": 26, "O": 61, "Si": 2, "Sn": 6, "Zn": 6}, "density_g_per_cm3": 6.524, "youngs_modulus_gpa": 114.192, "mean_coordination": 5.375, "mean_bond_length_angstrom": 2.095, "formation_energy_ev_per_atom": -1.843, "static_dielectric_constant": 15.03, "refractive_index": 2.138, "bulk_modulus_gpa": 114.481, "shear_modulus_gpa": 42.809, "electronic_dielectric_constant": 4.301, "hse06_gap_between_levels_at_gamma_ev": 2.139, "failures": [], "structure_from_the_learned_potential": {"cubic_cell_side_angstrom": 10.951, "positions_angstrom": {"In": [[8.602, 1.621, 0.652], [10.474, 3.854, 5.206], [2.216, 4.805, 7.0], [6.534, 0.559, 8.567], [8.329, 9.221, 10.831], [9.22, 6.192, 10.421], [3.092, 7.549, 9.673], [9.617, 6.011, 7.289], [2.843, 1.862, 5.341], [8.458, 3.293, 8.278], [2.175, 9.738, 4.512], [3.224, 10.004, 7.945], [5.401, 9.885, 5.48], [1.155, 6.829, 4.524], [7.853, 0.967, 5.304], [9.084, 6.798, 2.946], [9.581, 8.857, 5.7], [7.782, 10.205, 2.719], [3.604, 2.397, 8.712], [5.906, 3.481, 6.408], [6.207, 6.745, 1.305], [0.65, 8.779, 1.356], [2.488, 2.016, 1.484], [4.874, 10.305, 0.401], [0.371, 1.27, 7.119], [7.367, 3.724, 3.044]], "O": [[10.918, 7.693, 2.971], [9.791, 5.715, 1.347], [9.917, 3.264, 0.362], [3.478, 2.787, 3.448], [1.373, 10.021, 10.834], [7.962, 8.291, 1.942], [9.813, 1.724, 5.361], [1.109, 0.509, 5.228], [1.8, 8.485, 8.438], [7.238, 1.961, 7.13], [3.989, 0.605, 1.715], [2.169, 3.862, 8.893], [3.897, 3.116, 6.678], [8.805, 4.287, 6.434], [9.417, 8.034, 7.703], [3.511, 6.218, 7.903], [6.711, 2.452, 1.56], [10.374, 2.581, 8.469], [5.996, 7.311, 7.821], [4.811, 8.334, 1.642], [7.299, 7.288, 10.465], [2.735, 8.02, 3.393], [5.781, 5.401, 5.855], [1.035, 4.893, 3.551], [7.091, 5.801, 2.988], [0.391, 5.646, 6.187], [10.697, 5.358, 9.19], [0.701, 8.6, 5.558], [0.674, 2.272, 2.632], [1.183, 1.632, 10.541], [1.024, 10.391, 2.753], [7.691, 9.959, 9.061], [1.483, 4.216, 0.69], [6.399, 0.06, 3.968], [7.561, 2.172, 9.857], [0.011, 10.807, 8.695], [8.902, 1.178, 2.659], [6.589, 4.887, 0.178], [4.514, 6.289, 10.5], [4.264, 9.328, 9.678], [5.009, 1.282, 9.857], [3.018, 5.848, 5.229], [6.51, 2.624, 4.557], [3.81, 0.163, 4.598], [5.58, 3.902, 8.771], [10.145, 8.157, 10.622], [5.064, 10.927, 7.258], [1.248, 3.067, 6.101], [8.865, 6.963, 5.065], [3.557, 8.834, 6.184], [9.38, 4.092, 3.434], [7.642, 9.909, 6.236], [3.905, 3.211, 0.268], [2.358, 7.531, 0.825], [9.334, 10.215, 4.184], [5.669, 7.895, 4.927], [2.438, 0.961, 7.672], [8.055, 5.336, 8.786], [3.908, 5.9, 2.235], [9.884, 0.048, 0.141], [6.982, 10.632, 0.788]], "Si": [[3.455, 7.488, 2.059], [0.374, 0.195, 10.276]], "Sn": [[4.467, 6.952, 6.288], [10.686, 0.726, 3.625], [10.868, 4.125, 2.014], [5.861, 3.027, 10.763], [0.474, 3.558, 9.912], [6.11, 5.879, 9.264]], "Zn": [[3.101, 4.669, 3.638], [4.978, 1.313, 3.271], [3.301, 5.014, 0.489], [10.929, 8.764, 8.823], [7.001, 6.509, 4.913], [7.392, 8.623, 7.757]]}}, "structure_relaxed_by_dft": {"cubic_cell_side_angstrom": 10.924, "positions_angstrom": {"In": [[8.572, 1.597, 0.654], [10.456, 3.842, 5.188], [2.207, 4.795, 6.991], [6.533, 0.556, 8.547], [8.308, 9.184, 10.807], [9.192, 6.171, 10.385], [3.079, 7.525, 9.653], [9.564, 6.002, 7.24], [2.837, 1.866, 5.322], [8.435, 3.287, 8.258], [2.18, 9.721, 4.504], [3.212, 9.978, 7.928], [5.387, 9.87, 5.466], [1.149, 6.817, 4.52], [7.824, 0.992, 5.286], [9.062, 6.773, 2.945], [9.56, 8.858, 5.693], [7.762, 10.175, 2.713], [3.589, 2.381, 8.701], [5.884, 3.477, 6.392], [6.186, 6.723, 1.309], [0.643, 8.755, 1.345], [2.485, 1.998, 1.489], [4.86, 10.286, 0.393], [0.362, 1.255, 7.1], [7.356, 3.709, 3.023]], "O": [[10.895, 7.663, 2.956], [9.753, 5.695, 1.336], [9.885, 3.243, 0.364], [3.468, 2.788, 3.431], [1.417, 9.995, 10.809], [7.931, 8.259, 1.936], [9.784, 1.711, 5.351], [1.103, 0.508, 5.21], [1.79, 8.457, 8.414], [7.209, 1.963, 7.11], [3.986, 0.598, 1.722], [2.164, 3.854, 8.876], [3.879, 3.115, 6.667], [8.77, 4.261, 6.4], [9.383, 8.015, 7.69], [3.511, 6.199, 7.899], [6.653, 2.419, 1.577], [10.338, 2.554, 8.453], [5.97, 7.314, 7.804], [4.794, 8.325, 1.623], [7.269, 7.274, 10.434], [2.725, 8.001, 3.387], [5.771, 5.399, 5.858], [1.036, 4.886, 3.537], [7.072, 5.782, 2.987], [0.386, 5.637, 6.178], [10.656, 5.326, 9.147], [0.698, 8.591, 5.551], [0.669, 2.266, 2.62], [1.195, 1.629, 10.511], [1.034, 10.37, 2.73], [7.724, 9.954, 9.034], [1.468, 4.222, 0.679], [6.39, 0.059, 3.963], [7.544, 2.166, 9.838], [0.004, 10.772, 8.684], [8.864, 1.206, 2.674], [6.588, 4.864, 0.188], [4.504, 6.266, 10.484], [4.262, 9.29, 9.65], [4.998, 1.261, 9.839], [3.011, 5.839, 5.222], [6.468, 2.626, 4.532], [3.809, 0.174, 4.586], [5.557, 3.888, 8.754], [10.127, 8.129, 10.6], [5.054, 10.902, 7.245], [1.239, 3.058, 6.096], [8.855, 6.948, 5.071], [3.541, 8.811, 6.165], [9.354, 4.097, 3.428], [7.651, 9.909, 6.22], [3.883, 3.191, 0.268], [2.341, 7.485, 0.82], [9.336, 10.158, 4.127], [5.664, 7.888, 4.909], [2.422, 0.956, 7.658], [8.02, 5.328, 8.745], [3.927, 5.89, 2.233], [9.889, 0.031, 0.18], [6.979, 10.618, 0.779]], "Si": [[3.447, 7.471, 2.052], [0.395, 0.185, 10.261]], "Sn": [[4.454, 6.944, 6.273], [10.662, 0.722, 3.607], [10.841, 4.119, 2.006], [5.839, 3.016, 10.742], [0.468, 3.545, 9.884], [6.083, 5.869, 9.235]], "Zn": [[3.106, 4.667, 3.63], [5.007, 1.346, 3.248], [3.279, 5.0, 0.486], [10.893, 8.734, 8.795], [6.988, 6.497, 4.902], [7.377, 8.61, 7.739]]}}, "run_times": ["r²SCAN response to a field in our DFT code, 4 runs (101 to 102 atoms): 28 to 46 s each on one H100."]}